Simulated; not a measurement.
{"formula": "ScSe", "space_group": "P6_3/mmc", "property": "plasma frequency and Fermi velocity", "method": {"name": "r²SCAN", "program": "The DFT code and BoltzTraP2 26.3.1", "known_error": "In our tests on 28 metals, its plasma frequencies missed the measured ones by 13% in the median and were mostly too high, most of all in the magnets Fe and FeSn, at 1.7 and 2.6 times the measured."}, "notes": ["BoltzTraP2 interpolated the bands from 216 irreducible k-points. The sums over the Fermi surface are at 300 K, without spin–orbit coupling. The plasma frequency is Drude's, unscreened. All electrons are taken to have one mean free path λ, which isn't calculated. Correlations that make electrons heavier are left out.", "These are the figures of the magnetic order that is given, and can change much with that order."], "caution": "The crystal's structure or ground state is in some doubt; see the notes after the results.", "values": {"plasma_frequency_eV": 1.85, "rms_fermi_velocity_1e5_m_per_s": 3.22, "resistivity_times_mean_free_path_1e-16_ohm_m2": 48.5, "lowest_plasma_frequency_eV": 1.65, "highest_plasma_frequency_eV": 2.21, "resistivity_times_mean_free_path_along_best_axis_1e-16_ohm_m2": 36.1, "resistivity_times_mean_free_path_along_worst_axis_1e-16_ohm_m2": 58.5}, "structure": {"cell": {"a": 3.718, "c": 6.914}, "sites": [["Sc", "2c", "1/3", "2/3", 0.25], ["Se", "2a", 0, 0, 0]], "relaxed_in": "r²SCAN", "starting_structure": "a calculated one from the Alexandria database"}, "ground_state": {"method": "r²SCAN", "program": "dft", "energy_above_hull_meV_per_atom": 103, "magnetic_order": "antiferromagnetic"}, "notes_on_the_results": {"notes": ["The plasma frequency is 1.65 eV in the ab plane and 2.21 along c, with a root mean square of 1.85. On their own k-mesh, these sums have 0.26 states per eV and atom at the Fermi level.", "The resistivity times λ is 58.5 × 10⁻¹⁶ Ω m² in the ab plane and 36.1 along c, with a harmonic mean of 48.5.", "The remaining notes are on the crystal's structure and ground state.", "The crystal lies 103 meV per atom above another structure of this formula, one built by analogy with a form of ScTe, in space group P6_3/mmc too but with its atoms arranged differently.", "Another structure of this formula, a measured one (COD 1537916) in space group Fm-3m, lies 70 meV per atom below the crystal.", "Only some starts reach its moments, and DFT often gives such a metal moments that the real one lacks, so this one's may not be real."]}, "run_times": {"this_property": ["r²SCAN single point with band energies (4 atoms, 3,240 k-points, bands at 80 k-points, spin-polarised): 54 s on 4 vCPUs (AMD EPYC).", "r²SCAN single point with band energies, 2 runs (4 atoms, 3,240 k-points, spin-polarised): 16 s (bands at 320 k-points) and 19 s (bands at 216 k-points) on 16 vCPUs (AMD EPYC).", "BoltzTraP2, band interpolation and Boltzmann transport, 2 runs (4 atoms, 6 bands): 4 s (80 irreducible k-points) and 4 s (216 irreducible k-points) on 4 vCPUs (Intel Xeon).", "Together these used 13 vCPU-minutes."]}}